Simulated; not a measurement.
{"material": "amorphous Si₂N₂O", "defect": "Co in place of Si", "method": "These results are calculated by density functional theory, in the hybrid HSE06 unless a key names another functional. The film is modelled by 6 periodic cells, with no surface, which were chosen from 32 for a low energy, a wide gap and few dangling bonds. First the learned potential PET-MAD-S 1.6 quenched 1 from the melt at about 60 K/ps, with springs to keep hot anions from pairing; learned NEP potentials quenched 5 from the melt at about 4 K/ps and a chosen density, with springs against gas molecules, and the learned PET-MAD-S 1.6 annealed those. r²SCAN then aged each by keeping whichever of over 100 local disturbances lowered it, and r²SCAN+rVV10 relaxed it to zero stress. Plain r²SCAN then relaxed its atoms once more. Each site is a random Si atom of a cell. The film only relaxes about the defect, and isn't melted or annealed with it, so an impurity that was there during growth may be bonded otherwise. Our plane-wave PAW DFT code relaxed each charge at fixed volume and spin, first in r²SCAN (500 eV) from distorted starts and from the neighbouring charges' structures, and then in HSE06 (450 eV) from the best of those, at the k-point (¼, ¼, ¼), with Γ too for the band edges. Spin–orbit coupling and zero-point motion are left out. Charged cells have Kumagai and Oba's correction, and vertical levels that of Gake et al., both in our own code, with the film's dielectric constants from perturbation theory in r²SCAN, at Γ in one to three of its cells. A carrier that is trapped away from the defect gets a point charge of its own, even in a neutral cell. Where such a neutral has one pair and no spin, the defect's point charge is shifted by the dipole of the ions' moves. With a distant carrier the correction is rough, and can be off by more than the error stated below.", "known_error": "In our tests, mostly on vacancies, H and main-group guests in oxides and nitrides, a site's thermodynamic level in HSE06 moved by 0.05 eV in VASP at the same structures (root mean square), by 0.2 in a cell four times as large, and by 0.2 with 60% more starts, which moved a mean of six sites by 0.1. Most hardly moved, and a few by 1 eV or more. Those starts moved HSE06's vertical levels by 0.4 eV, and formation energies in both HSE06 and r²SCAN by 0.2, apart from two sites in Si₃N₄. Where we compared them, HSE06's gaps of such cells lay from about 1.5 eV under measured ones (SiO₂ and AlN) to about 1 over (Nb₂O₅), so whether a level near an edge is in a real film's gap isn't settled.", "check_against_measurements": "We found no measured level of an identified defect in an amorphous nitride. In HSE06, eleven vertical levels in amorphous oxides were 0.9 eV from measured absorption, photoemission and detrapping energies (root mean square), which misses our bar of 0.6, though an absorption also has the attraction that these leave out. The error in a change was 1.2 eV, against 2.1 for predicting none. HSE06's thermodynamic levels in two silicate glasses failed against redox potentials in melts: under 80% of pairs were in order, and changes were worse than predicting none. A melt compensates each charge and these cells don't, and the errors follow the defect's charge, by about 1 eV for each unit.", "definitions": "A level is the Fermi level at which two relaxed charges are equal in energy, whatever barrier lies between them. A vertical level keeps the atoms of its first charge, and has no attraction between electron and hole. Each method's edges are its own highest filled and lowest empty levels of the same cell with nothing added. They can be tail states, and they and the film's own traps can lie on the miscoordinated atoms that a fast quench leaves. U is the level at which a charge gains an electron less that at which it loses one. It is given only at sites where every carrier is on or beside the defect, and the spin on the Co changes in both steps with no bond between anions made or broken, so its mean needn't be the difference of the mean levels. A carrier counts as spread if under about half of it lies in a sphere of 15 atoms' volume. So small a cell can't hold a shallow, hydrogen-like state. A state with no unpaired electron is spin-restricted. Some vertical levels' final states were also tried with two unpaired electrons, of parallel or opposed spins, and the lowest that is on or beside the defect counts. Each method has its own state of each charge, which is the lowest that it found before any correction, except that one with a spread carrier has to be 0.7 eV lower to count, and one with a carrier trapped elsewhere 0.5 eV. Charges that weren't tried can be lower, as the film itself can trap further carriers. A bond is any contact within 0.45 Å of the covalent radii's sum that no third atom bridges at over 80°. But two cations, or two anions, that have two N or O neighbours in common count as bonded only if they share a filled orbital near the gap. Formation energies have the Fermi level at the method's own valence edge, and exchange atoms with fcc Co and Si. They leave out what the glass itself gained, where undoing the defect shows a gain. If the Co held all the change, its formal valence would be the charge plus 4. An atom's spin or share is that in its Voronoi cell. Where a state lists contacts between the film's cations, two that have an N or O neighbour in common appear only if they share a filled orbital near the gap. A real bond can be missing from that list.", "charges_tried": ["+1", "0", "−1", "−2"], "charges_left_out_as_too_large_for_the_cell": ["−3"], "site": "2 of 6", "place_angstrom": [6.69, 1.04, 2.08], "bonds_of_the_Si_that_was_there_in_r2scan": "O at 1.61, N at 1.64, O at 1.65, N at 1.71 Å", "the_host_cells_atoms_by_number_of_bonds_in_r2scan": {"N": {"3": 44}, "O": {"2": 21, "3": 1}, "Si": {"4": 43, "5": 1}}, "structure_before_relaxing_made_from_the_r2scan_host": {"lattice_angstrom": [[11.263, -0.016, 0.034], [-0.017, 10.903, 0.056], [0.034, 0.056, 10.665]], "positions_angstrom": {"N1": [6.02, 0.72, 3.54], "N2": [8.65, 7.94, 7.77], "N3": [4.71, 7.51, 4.01], "N4": [7.74, 3.04, 8.18], "N5": [6.32, 3.41, 5.76], "N6": [2.37, 7.29, 5.45], "N7": [6.5, 10.7, 0.97], "N8": [9.62, 5.68, 1.91], "N9": [10.69, 3.6, 8.2], "N10": [6.73, 6.62, 5.93], "N11": [1.25, 10.53, 1.09], "N12": [2.36, 8.03, 0.31], "N13": [1.79, 3.39, 8.07], "N14": [4.74, 6.95, 9.86], "N15": [2.64, 7.97, 8.29], "N16": [6.69, 5.69, 8.48], "N17": [4.61, 8.49, 6.54], "N18": [7.08, 6.24, 0.83], "N19": [3.99, 10.61, 2.2], "N20": [11.16, 1.14, 9.6], "N21": [6.16, 3.87, 10.51], "N22": [10.05, 3.63, 3.53], "N23": [0.13, 8.1, 6.72], "N24": [7.45, 0.67, 6.04], "N25": [9.88, 1.01, 4.5], "N26": [3.45, 3.3, 0.99], "N27": [0.91, 2.76, 0.24], "N28": [10.05, 10.53, 7.37], "N29": [9.3, 9.41, 5.38], "N30": [0.41, 9.38, 9.29], "N31": [7.08, 8.58, 10.02], "N32": [9.05, 10.04, 9.87], "N33": [0.37, 3.45, 5.36], "N34": [3.88, 5.75, 7.33], "N35": [4.93, 4.99, 4.56], "N36": [2.87, 6.47, 2.73], "N37": [0.07, 6.18, 4.13], "N38": [4.34, 9.75, 10.13], "N39": [4.14, 2.52, 3.79], "N40": [4.3, 4.11, 8.98], "N41": [4.5, 10.82, 5.25], "N42": [9.05, 2.83, 6.14], "N43": [6.81, 9.15, 4.66], "N44": [0.33, 7.7, 1.61], "O45": [0.87, 5.58, 6.73], "O46": [2.13, 9.99, 6.81], "O47": [8.67, 4.71, 10.08], "O48": [5.34, 8.25, 1.4], "O49": [2.15, 9.01, 3.32], "O50": [10.62, 1.09, 1.84], "O51": [9.45, 7.24, 10.31], "O52": [1.65, 5.37, 0.57], "O53": [4.24, 11.06, 7.78], "O54": [6.55, 0.19, 8.98], "O55": [9.15, 7.69, 3.39], "O56": [7.66, 3.94, 2.01], "O57": [3.64, 3.22, 6.32], "O58": [5.13, 4.85, 2.14], "O59": [8.9, 5.35, 7.1], "O60": [8.79, 10.11, 2.89], "O61": [8.21, 1.54, 2.19], "O62": [2.38, 0.68, 3.57], "O63": [4.5, 1.57, 9.88], "O64": [5.68, 2.27, 1.63], "O65": [7.86, 5.13, 4.17], "O66": [1.39, 3.97, 2.74], "Si67": [9.17, 3.78, 7.54], "Si68": [4.98, 9.83, 1.1], "Si69": [5.76, 7.96, 5.31], "Si70": [3.78, 10.08, 6.59], "Si71": [7.27, 4.25, 9.29], "Si72": [7.35, 10.28, 10.2], "Si73": [10.47, 6.95, 2.75], "Si74": [2.31, 10.43, 2.49], "Si75": [4.16, 0.69, 3.67], "Si76": [7.44, 2.35, 6.53], "Si77": [3.55, 8.22, 9.74], "Si78": [7.74, 6.49, 7.34], "Si79": [1.84, 6.79, 1.35], "Si80": [8.65, 8.37, 9.45], "Si81": [8.77, 5.95, 0.44], "Si82": [2.97, 7.76, 3.92], "Si83": [6.52, 4.7, 1.21], "Si84": [4.6, 3.12, 10.29], "Si85": [6.26, 10.78, 5.0], "Si86": [4.7, 3.4, 5.12], "Si87": [1.82, 3.86, 1.15], "Si88": [3.39, 7.29, 6.86], "Si89": [8.44, 8.99, 4.02], "Si90": [8.8, 4.58, 2.96], "Si91": [10.44, 10.63, 9.03], "Si92": [3.3, 4.08, 7.65], "Si93": [0.54, 2.77, 9.19], "Si94": [9.17, 0.13, 5.87], "Si95": [4.92, 0.19, 9.16], "Si96": [4.42, 5.98, 3.3], "Si97": [4.96, 5.7, 8.7], "Si98": [6.57, 5.06, 5.15], "Si99": [0.39, 1.11, 0.57], "Si100": [9.43, 0.71, 2.86], "Si101": [6.05, 7.44, 0.16], "Si102": [0.29, 4.42, 3.88], "Si103": [0.62, 4.0, 6.96], "Si104": [0.92, 8.96, 0.34], "Si105": [0.73, 6.83, 5.68], "Si106": [1.29, 8.92, 7.8], "Si107": [9.85, 8.82, 6.84], "Si108": [4.48, 3.11, 2.29], "Si109": [10.15, 2.64, 4.91], "Co110": [6.69, 1.04, 2.08]}}, "gap_in_hse06_ev": 4.63, "gap_in_r2scan_ev": 3.67, "levels": [{"charges": "+1/0", "above_valence_edge_in_hse06_ev": 0.56, "below_conduction_edge_in_hse06_ev": 4.07, "above_valence_edge_in_r2scan_ev": -0.28}, {"charges": "0/−1", "above_valence_edge_in_hse06_ev": 1.37, "below_conduction_edge_in_hse06_ev": 3.26, "above_valence_edge_in_r2scan_ev": 0.89}, {"charges": "−1/−2", "above_valence_edge_in_hse06_ev": 2.73, "below_conduction_edge_in_hse06_ev": 1.9, "above_valence_edge_in_r2scan_ev": 2.4}], "vertical_levels": [{"from_charge": "+1", "to_charge": "0", "above_valence_edge_in_hse06_ev": 2.62, "below_conduction_edge_in_hse06_ev": 2.01}, {"from_charge": "0", "to_charge": "−1", "above_valence_edge_in_hse06_ev": 2.19, "below_conduction_edge_in_hse06_ev": 2.44}, {"from_charge": "−1", "to_charge": "0", "above_valence_edge_in_hse06_ev": 0.28, "below_conduction_edge_in_hse06_ev": 4.35}, {"from_charge": "−1", "to_charge": "−2", "above_valence_edge_in_hse06_ev": 3.67, "below_conduction_edge_in_hse06_ev": 0.96}, {"from_charge": "−2", "to_charge": "−1", "above_valence_edge_in_hse06_ev": 1.85, "below_conduction_edge_in_hse06_ev": 2.77}], "u_by_charge_in_hse06_ev": {"−1": 1.36}, "states_in_hse06": [{"charge": "+1", "unpaired_electrons": 4, "carriers": "on or beside the defect", "lowest_of_the_charges_tried_at_fermi_levels": "below 0.56 eV", "formation_energy_in_r2scan_ev": 6.33, "correction_included_in_hse06_ev": 0.3, "bonds_of_the_added_Co": "N at 1.96, O at 2.00, O at 2.02, O at 2.32, N at 2.36 Å", "new_bonds_between_anions": ["N1–O61 at 1.37 Å"], "atoms_with_most_spin": [{"atom": "Co110", "spin": 2.72}, {"atom": "N1", "spin": 0.79, "from_the_added_atom_angstrom": 2.3, "bonds": "O at 1.37, Si at 1.80 Å"}, {"atom": "O61", "spin": 0.18, "from_the_added_atom_angstrom": 2.0, "bonds": "N at 1.37, Si at 1.74, Co at 2.02 Å"}], "other_minima": [{"uncorrected_energy_over_this_in_hse06_ev": 0.83, "unpaired_electrons": 2}, {"uncorrected_energy_over_this_in_hse06_ev": 0.83, "unpaired_electrons": 4}, {"uncorrected_energy_over_this_in_hse06_ev": 1.05, "unpaired_electrons": 2}, {"uncorrected_energy_over_this_in_hse06_ev": 1.5, "unpaired_electrons": 0}], "unpaired_electrons_tried_in_either_method": [0, 2, 4], "starts": {"HSE06": 10, "r²SCAN": 35}, "largest_force_ev_per_angstrom": 0.036, "relaxed_positions_of_atoms_that_moved_over_0.15_angstrom": {"N1": [6.7, 0.83, 3.37], "N7": [6.51, 10.85, 0.87], "N10": [6.68, 6.49, 5.77], "N11": [1.1, 10.55, 1.15], "N18": [7.16, 6.13, 0.74], "N21": [6.24, 3.63, 10.57], "N25": [10.05, 0.97, 4.57], "N26": [3.56, 3.34, 1.24], "N35": [4.81, 4.74, 4.13], "N39": [4.11, 2.34, 3.93], "N40": [4.21, 4.24, 9.18], "N41": [4.66, 10.86, 5.11], "O47": [8.7, 4.69, 9.87], "O50": [10.27, 1.18, 1.75], "O56": [8.07, 3.8, 1.57], "O57": [3.69, 3.26, 6.47], "O58": [5.14, 5.49, 1.78], "O61": [7.89, 1.41, 3.02], "O62": [2.18, 0.59, 3.6], "O64": [5.99, 3.27, 2.3], "O65": [7.72, 5.0, 3.77], "Si68": [5.06, 9.96, 1.12], "Si75": [3.83, 0.68, 3.72], "Si83": [6.54, 4.58, 1.3], "Si85": [6.41, 10.77, 4.92], "Si90": [8.92, 4.49, 2.75], "Si92": [3.28, 4.15, 7.79], "Si96": [4.39, 6.1, 3.06], "Si98": [6.55, 4.97, 4.88], "Si100": [9.44, 0.63, 3.02], "Si108": [4.45, 3.43, 2.7], "Co110": [6.91, 1.81, 1.3]}}, {"charge": "0", "unpaired_electrons": 5, "carriers": "on or beside the defect", "lowest_of_the_charges_tried_at_fermi_levels": "above 0.56 eV and below 1.37 eV", "formation_energy_in_r2scan_ev": 6.05, "bonds_of_the_added_Co": "O at 1.75, N at 1.86, N at 1.86, O at 2.02 Å", "atoms_with_most_spin": [{"atom": "Co110", "spin": 3.11}, {"atom": "N1", "spin": 0.94, "from_the_added_atom_angstrom": 1.9, "bonds": "Si at 1.73, Co at 1.86, Si at 1.89 Å"}, {"atom": "O61", "spin": 0.3, "from_the_added_atom_angstrom": 1.8, "bonds": "Si at 1.61, Co at 1.75 Å"}, {"atom": "N7", "spin": 0.26, "from_the_added_atom_angstrom": 1.9, "bonds": "Si at 1.73, Si at 1.75, Co at 1.86 Å"}], "other_minima": [{"uncorrected_energy_over_this_in_hse06_ev": 0.23, "unpaired_electrons": 1}, {"uncorrected_energy_over_this_in_hse06_ev": 0.24, "unpaired_electrons": 3}, {"uncorrected_energy_over_this_in_hse06_ev": 0.76, "unpaired_electrons": 3}, {"uncorrected_energy_over_this_in_hse06_ev": 1.23, "unpaired_electrons": 1}, {"uncorrected_energy_over_this_in_hse06_ev": 2.16, "unpaired_electrons": 5, "carriers": "some trapped elsewhere in the film"}], "unpaired_electrons_tried_in_either_method": [1, 3, 5], "starts": {"HSE06": 8, "r²SCAN": 33}, "largest_force_ev_per_angstrom": 0.018, "relaxed_positions_of_atoms_that_moved_over_0.15_angstrom": {"N8": [9.76, 5.71, 1.83], "N10": [6.69, 6.51, 5.75], "N18": [7.15, 6.13, 0.7], "N21": [6.21, 3.72, 10.5], "N25": [10.1, 0.99, 4.59], "N26": [3.59, 3.35, 1.24], "N35": [4.85, 4.74, 4.12], "N39": [4.12, 2.36, 3.91], "N40": [4.19, 4.19, 9.14], "O47": [8.71, 4.72, 9.81], "O56": [8.11, 3.97, 1.48], "O57": [3.7, 3.22, 6.45], "O58": [5.17, 5.41, 1.82], "O61": [8.33, 1.8, 2.74], "O64": [6.04, 3.16, 2.22], "O65": [7.74, 4.99, 3.79], "Si81": [8.81, 5.83, 0.35], "Si83": [6.57, 4.55, 1.24], "Si90": [8.94, 4.51, 2.75], "Si96": [4.41, 6.11, 3.06], "Si98": [6.56, 4.98, 4.88], "Si100": [9.54, 0.76, 2.98], "Si108": [4.52, 3.44, 2.69], "Co110": [6.84, 1.33, 1.96]}}, {"charge": "−1", "unpaired_electrons": 4, "carriers": "on or beside the defect", "lowest_of_the_charges_tried_at_fermi_levels": "above 1.37 eV and below 2.73 eV", "formation_energy_in_r2scan_ev": 6.94, "correction_included_in_hse06_ev": 0.18, "bonds_of_the_added_Co": "N at 1.77, O at 1.85, N at 1.91, O at 2.11 Å", "atoms_with_most_spin": [{"atom": "Co110", "spin": 2.93}, {"atom": "N1", "spin": 0.58, "from_the_added_atom_angstrom": 1.8, "bonds": "Si at 1.69, Co at 1.77, Si at 1.84 Å"}, {"atom": "O61", "spin": 0.13, "from_the_added_atom_angstrom": 1.8, "bonds": "Si at 1.58, Co at 1.85 Å"}, {"atom": "N7", "spin": 0.11, "from_the_added_atom_angstrom": 1.9, "bonds": "Si at 1.69, Si at 1.72, Co at 1.91 Å"}], "other_minima": [{"uncorrected_energy_over_this_in_hse06_ev": 0.28, "unpaired_electrons": 2}], "unpaired_electrons_tried_in_either_method": [0, 2, 4], "starts": {"HSE06": 2, "r²SCAN": 25}, "largest_force_ev_per_angstrom": 0.043, "relaxed_positions_of_atoms_that_moved_over_0.15_angstrom": {"N8": [9.77, 5.69, 1.86], "N10": [6.7, 6.51, 5.75], "N18": [7.14, 6.13, 0.71], "N21": [6.21, 3.72, 10.5], "N25": [10.12, 1.0, 4.61], "N26": [3.61, 3.34, 1.23], "N35": [4.86, 4.78, 4.14], "N39": [4.08, 2.41, 3.9], "N40": [4.2, 4.18, 9.14], "O47": [8.71, 4.71, 9.78], "O56": [8.14, 4.03, 1.42], "O57": [3.71, 3.23, 6.45], "O58": [5.13, 5.43, 1.81], "O60": [8.78, 10.27, 2.95], "O61": [8.37, 1.92, 2.75], "O64": [6.07, 3.25, 2.27], "O65": [7.76, 4.97, 3.78], "Si81": [8.8, 5.78, 0.38], "Si90": [8.95, 4.45, 2.75], "Si96": [4.41, 6.13, 3.07], "Si98": [6.57, 4.98, 4.87], "Si100": [9.5, 0.83, 2.99], "Si108": [4.54, 3.46, 2.69], "Co110": [6.8, 1.28, 2.02]}}, {"charge": "−2", "unpaired_electrons": 3, "carriers": "on or beside the defect", "lowest_of_the_charges_tried_at_fermi_levels": "above 2.73 eV", "formation_energy_in_r2scan_ev": 9.35, "correction_included_in_hse06_ev": 0.81, "bonds_of_the_added_Co": "N at 1.85, N at 1.96, O at 2.00, O at 2.10 Å", "atoms_with_most_spin": [{"atom": "Co110", "spin": 2.66}, {"atom": "N1", "spin": 0.12, "from_the_added_atom_angstrom": 1.9, "bonds": "Si at 1.64, Si at 1.77, Co at 1.85 Å"}], "unpaired_electrons_tried_in_either_method": [1, 3], "starts": {"HSE06": 1, "r²SCAN": 22}, "largest_force_ev_per_angstrom": 0.028, "relaxed_positions_of_atoms_that_moved_over_0.15_angstrom": {"N8": [9.74, 5.59, 1.9], "N10": [6.72, 6.49, 5.71], "N16": [6.6, 5.62, 8.36], "N18": [7.12, 6.13, 0.71], "N22": [10.25, 3.64, 3.58], "N25": [10.14, 1.02, 4.62], "N26": [3.6, 3.32, 1.21], "N33": [0.49, 3.53, 5.43], "N35": [4.88, 4.79, 4.13], "N39": [4.03, 2.44, 3.9], "N40": [4.18, 4.19, 9.14], "O47": [8.69, 4.71, 9.73], "O51": [9.44, 7.1, 10.28], "O55": [9.17, 7.86, 3.21], "O56": [8.13, 4.05, 1.3], "O57": [3.72, 3.23, 6.45], "O58": [5.09, 5.45, 1.78], "O60": [8.68, 10.42, 3.01], "O61": [8.44, 2.2, 2.83], "O64": [6.06, 3.29, 2.23], "O65": [7.78, 4.85, 3.75], "O66": [1.5, 4.03, 2.81], "Si78": [7.67, 6.41, 7.22], "Si81": [8.78, 5.71, 0.42], "Si90": [8.92, 4.17, 2.73], "Si96": [4.4, 6.13, 3.07], "Si98": [6.59, 4.95, 4.84], "Si100": [9.47, 0.96, 3.02], "Si108": [4.52, 3.45, 2.68], "Si109": [10.31, 2.67, 4.99], "Co110": [6.84, 1.36, 1.98]}}]}